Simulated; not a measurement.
{"series": "A molecule breaks one of a surface atom's bonds (the etchant: F₂; the proton's relay: none; the surface: Si(100)-(2×1), with one F on each dimer atom; the site: 1; the atom's end groups at first: F; the atom's replaced neighbours: 1 Ge; the kind of bond: one to the solid; the earlier steps' gas: F₂)", "what_changes": "the number of earlier steps on that atom, and where an atom has unlike bonds the one that breaks", "about": "These values are gathered from the members' own records, and the series may have further members that aren't given here. A pair of members is compared in the methods that have both. The methods disagree on it if two put it in opposite orders, each by more than any stated margin, and it's otherwise too close to tell if one is within that margin. Signs are counted likewise. A percentage is null where the mean size is within the margin. Agreement between methods doesn't show that they're right.", "quantities": [{"quantity": "the adsorption energy, in eV", "methods_and_checks": ["Plane-wave PAW DFT on slabs in the DFT code, with no zero-point terms. A learned potential proposed the structures, r²SCAN+rVV10 converged them, and any other method is a single point on those. Where 17 saddles from the same search were set against experiments, mostly for small molecules on silicon and metals, r²SCAN+rVV10's energy from the gas was off by 0.38 eV on average (70% of their mean size), and too low in 16. Against seven measured activation energies of eliminations from silanes, halodisilanes and germanes in the gas, r²SCAN+rVV10 with zero-point terms was off by 0.18 eV on average (8%), and missed our mark on the changes between like reactions (0.28 eV off, or about 100% of their mean size). On those molecules ωB97M-V (7%) and CCSD(T) (5%) met our marks. The highest step of one atom's removal didn't predict the measured activation energies of eight whole etches of Si and SiO₂, and missed our mark. Three of those, all by halogens or their atoms, had a stage for which no path to a stable product was found, and the other five were off by 0.8 eV on average (about 80%). RPBE has no dispersion term, so can put a state that dispersion binds, as it does a large adsorbed molecule, far too high. The methods' agreement is therefore also counted without it."], "members": [{"member": "0, (*Ge)(*Si)(*SiF)SiF, bond to *SiF (a dimer bond)", "note": "Its own record lists a doubt. A search for the etchant's first reaction there has a record of its own.", "r²SCAN+rVV10": -0.23, "HSE06-D3(BJ)": -0.02, "rev-vdW-DF2": -0.17, "RPBE": 0.18}, {"member": "1, (*Ge)(*Si)SiF₂, bond to *Ge (a back bond)", "note": "Its own record lists a doubt. A search for the etchant's first reaction there has a record of its own. In its product one of the etchant's halogens bridges two atoms.", "r²SCAN+rVV10": -0.19, "HSE06-D3(BJ)": -0.04, "rev-vdW-DF2": -0.11, "RPBE": 0.16}], "agreement": {"margin": 0.03, "all methods but RPBE": {"on_each_member's_sign": {"agree": 1, "disagree": 0, "too_close_to_tell": 1}, "on_each_pair's_order": {"agree": 0, "disagree": 0, "too_close_to_tell": 1}}, "all methods": {"on_each_member's_sign": {"agree": 0, "disagree": 2}, "on_each_pair's_order": {"agree": 0, "disagree": 0, "too_close_to_tell": 1}}, "HSE06-D3(BJ) against r²SCAN+rVV10": {"on_each_member's_sign": {"agree": 1, "disagree": 0, "too_close_to_tell": 1}, "on_each_pair's_order": {"agree": 0, "disagree": 0, "too_close_to_tell": 1}, "mean_difference": 0.18, "mean_absolute_difference_as_percent_of_the_mean_size": 85.7, "mean_absolute_difference_in_changes_between_members_as_percent_of_their_mean_size": 150.0}, "rev-vdW-DF2 against r²SCAN+rVV10": {"on_each_member's_sign": {"agree": 2, "disagree": 0}, "on_each_pair's_order": {"agree": 1, "disagree": 0}, "mean_difference": 0.07, "mean_absolute_difference_as_percent_of_the_mean_size": 33.3, "mean_absolute_difference_in_changes_between_members_as_percent_of_their_mean_size": 50.0}, "RPBE against r²SCAN+rVV10": {"on_each_member's_sign": {"agree": 0, "disagree": 2}, "on_each_pair's_order": {"agree": 0, "disagree": 0, "too_close_to_tell": 1}, "mean_difference": 0.38, "mean_absolute_difference_as_percent_of_the_mean_size": 181.0, "mean_absolute_difference_in_changes_between_members_as_percent_of_their_mean_size": 150.0}}}, {"quantity": "the reaction energy, in eV", "methods_and_checks": ["Plane-wave PAW DFT on slabs in the DFT code, with no zero-point terms. A learned potential proposed the structures, r²SCAN+rVV10 converged them, and any other method is a single point on those. Where 17 saddles from the same search were set against experiments, mostly for small molecules on silicon and metals, r²SCAN+rVV10's energy from the gas was off by 0.38 eV on average (70% of their mean size), and too low in 16. Against seven measured activation energies of eliminations from silanes, halodisilanes and germanes in the gas, r²SCAN+rVV10 with zero-point terms was off by 0.18 eV on average (8%), and missed our mark on the changes between like reactions (0.28 eV off, or about 100% of their mean size). On those molecules ωB97M-V (7%) and CCSD(T) (5%) met our marks. The highest step of one atom's removal didn't predict the measured activation energies of eight whole etches of Si and SiO₂, and missed our mark. Three of those, all by halogens or their atoms, had a stage for which no path to a stable product was found, and the other five were off by 0.8 eV on average (about 80%). RPBE has no dispersion term, so can put a state that dispersion binds, as it does a large adsorbed molecule, far too high. The methods' agreement is therefore also counted without it."], "members": [{"member": "0, (*Ge)(*Si)(*SiF)SiF, bond to *SiF (a dimer bond)", "note": "Its own record lists a doubt. A search for the etchant's first reaction there has a record of its own.", "r²SCAN+rVV10": -8.56, "HSE06-D3(BJ)": -8.25, "rev-vdW-DF2": -8.01, "RPBE": -7.26, "ωB97M-V": -8.65}, {"member": "1, (*Ge)(*Si)SiF₂, bond to *Ge (a back bond)", "note": "Its own record lists a doubt. A search for the etchant's first reaction there has a record of its own. It's to the lowest product found. The first search's product gives -6.99 eV in r²SCAN+rVV10.", "r²SCAN+rVV10": -7.27, "HSE06-D3(BJ)": -6.93, "rev-vdW-DF2": -6.84, "RPBE": -6.17, "ωB97M-V": -7.32}, {"member": "2, (*Si)SiF₃, bond to *Si (a back bond)", "note": "Its own record lists a doubt. A search for the etchant's first reaction there has a record of its own. Earlier steps left its group in a pit, and the value includes the relief of any strain there.", "r²SCAN+rVV10": -7.58, "HSE06-D3(BJ)": -7.47, "rev-vdW-DF2": -7.31, "RPBE": -7.75, "ωB97M-V": -7.6}], "agreement": {"margin": 0.03, "all methods but RPBE": {"on_each_member's_sign": {"agree": 3, "disagree": 0}, "on_each_pair's_order": {"agree": 3, "disagree": 0}}, "all methods": {"on_each_member's_sign": {"agree": 3, "disagree": 0}, "on_each_pair's_order": {"agree": 2, "disagree": 1}}, "HSE06-D3(BJ) against r²SCAN+rVV10": {"on_each_member's_sign": {"agree": 3, "disagree": 0}, "on_each_pair's_order": {"agree": 3, "disagree": 0}, "mean_difference": 0.253, "mean_absolute_difference_as_percent_of_the_mean_size": 3.2, "mean_absolute_difference_in_changes_between_members_as_percent_of_their_mean_size": 17.8}, "rev-vdW-DF2 against r²SCAN+rVV10": {"on_each_member's_sign": {"agree": 3, "disagree": 0}, "on_each_pair's_order": {"agree": 3, "disagree": 0}, "mean_difference": 0.417, "mean_absolute_difference_as_percent_of_the_mean_size": 5.3, "mean_absolute_difference_in_changes_between_members_as_percent_of_their_mean_size": 21.7}, "ωB97M-V against r²SCAN+rVV10": {"on_each_member's_sign": {"agree": 3, "disagree": 0}, "on_each_pair's_order": {"agree": 3, "disagree": 0}, "mean_difference": -0.0533, "mean_absolute_difference_as_percent_of_the_mean_size": 0.7, "mean_absolute_difference_in_changes_between_members_as_percent_of_their_mean_size": 5.4}, "RPBE against r²SCAN+rVV10": {"on_each_member's_sign": {"agree": 3, "disagree": 0}, "on_each_pair's_order": {"agree": 2, "disagree": 1}, "mean_difference": 0.743, "mean_absolute_difference_as_percent_of_the_mean_size": 11.0, "mean_absolute_difference_in_changes_between_members_as_percent_of_their_mean_size": 114.0}}}]}